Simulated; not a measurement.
{"formula": "SrCaNiZn", "space_group": "R3m", "property": "optical response and colour of a metal", "method": {"name": "r²SCAN+rVV10", "program": "dft", "known_error": "In our tests on 21 metals, its reflectance near 633 nm missed the measured one by 4 percentage points in the median, but by 19 to 28 in copper, TiN and AuAl₂, and in an earlier test by 38 in VN."}, "notes": ["The spectrum is that of independent particles, without local fields or spin–orbit coupling. The free electrons' damping isn't calculated, but taken as 0.1 eV. The transitions between bands are smeared by 0.1 eV, and their lifetimes, which would smooth peaks and dips, are left out.", "A reflectance is a flat surface's at normal incidence, and the colour is that of its mirror reflection in daylight. They and ε are means over polarisations. The film is free-standing and has that mean ε, and the sunlight is AM1.5G. The sphere is far smaller than the wavelength, and a value for a range is a mean over photon energy.", "Local fields would change ε most for light polarised perpendicular to its layers.", "The lowest plasmon is taken as the first energy at which ε₁ rises through zero with an ε₂ under 2, or under 5 if that zero is sharp. The strongest peak of energy loss can lie far higher."], "values": {"unscreened_plasma_energy_of_free_electrons_eV": 4.04, "least_unscreened_plasma_energy_over_polarisations_eV": 3.87, "polarisation_of_plasmon_and_onset": "along c", "lowest_plasmon_eV": 4.24, "interband_onset_eV": null, "width_of_clear_window_above_plasmon_eV": 0.0, "reflectance_percent": {"450 nm": 52, "550 nm": 63, "633 nm": 60, "650 nm": 61}, "permittivity_at_633_nm": {"ε1": -7.7, "ε2": 11}, "interband_ε2": {"0.5 eV": 74, "0.75 eV": 31, "1 eV": 15, "1.25 eV": 17, "1.5 eV": 14, "2 eV": 10, "3 eV": 4.6, "5 eV": 1.7}, "plasmonic_quality_−ε1/ε2_at_633_nm": 0.73, "colour_CIELAB": {"L*": 82, "a*": -4, "b*": 7, "C*": 8}, "sunlight_absorbed_by_an_opaque_piece_percent": 35, "daylight_through_a_10_nm_film_percent": 43, "width_of_hyperbolic_range_eV": 0.0, "absorption_of_a_small_sphere_in_water_um2_per_um3": {"400 to 700 nm": 34, "700 to 1350 nm": 8.5}, "mean_interband_ε2_from_800_to_2500_nm": 26}, "structure": {"cell": {"a": 4.174, "c": 22.598}, "sites": [["Sr", "3a", 0, 0, 0], ["Ca", "3a", 0, 0, 0.1741], ["Ni", "3a", 0, 0, 0.4256], ["Zn", "3a", 0, 0, 0.7595]], "relaxed_in": "r²SCAN+rVV10", "starting_structure": "a calculated one from the Alexandria database"}, "ground_state": {"method": "r²SCAN+rVV10", "program": "dft", "energy_above_hull_meV_per_atom": 32, "magnetic_order": "none"}, "notes_on_the_results": {"notes": ["The free electrons' plasma energy is 4.04 eV (4.1 across c and 3.9 along c). The plasmon is given for light polarised along c, since no other principal axis has a lower one. That polarisation's ε₁ first rises through zero at 3.36 eV, but with an ε₂ of 4.3 that is too damped to count as a plasmon. With such a loss a zero counts only if its width is under a fifth of its energy, and this one's width is 2.45 eV. The lowest zero that is sharp, or has little loss, is the plasmon at 4.24 eV. By axis, the lowest plasmons are: 5.84 eV across c and 4.24 eV (a zero at 3.36 eV is too damped) along c.", "Up to 8 eV, the mean ε₂ of the transitions between bands has a local peak of 2.3 at 6.1 eV. For light polarised along c, the ε₂ of the transitions between bands is already over 1 at 0.3 eV, the lowest energy that is looked at, so no onset is given. It is over 1 at the plasmon, so no clear window, in which it would stay under 1, opens there.", "At 633 nm, by axis, ε is −10 + 12i across c and −2.5 + 7.0i along c. Depending on the polarisation, it reflects 67% across c and 46% along c, a contrast of 21 points.", "Between 0.5 and 5 eV, a small sphere of it in water absorbs with its most prominent peak at 4.09 eV, where its cross-section for each volume is 232 μm² per μm³ and ε is −3.2 + 1.3i for the polarisation that absorbs most. The sphere's plasmon needs ε₁ near −3.5 and a small ε₂.", "From 4.72 eV to 5.84 eV, ε₁ is negative for one polarisation and positive for another, and that is the widest of several such stretches. But to count as hyperbolic it has to be larger in size than ε₂ in both, and no such range is 0.05 eV wide. Within that stretch it comes nearest at 5.28 eV, where ε is −0.42 + 1.7i across c and 1.1 + 3.1i along c."]}, "run_times": {"this_property": ["r²SCAN+rVV10 single point with independent-particle optics (4 atoms, 578 k-points, 289-point k-mesh for the optics, 73 bands, k·p interpolation between the k-points): 48 s on 4 vCPUs (AMD EPYC)."]}}